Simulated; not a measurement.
{"material": "Ag(111) on Ga₂O₃(100) (β-gallia structure)", "family": "metal films on oxides and halides", "design": {"metal": "Ag(111)", "substrate": "Ga2O3(100)"}, "interface": "Ag(111) on Ga₂O₃(100) (β-gallia structure)", "metal_structure": "fcc", "model": "A clean film on a clean face, at 0 K. It is strained to a common cell with at least six of its atoms to a layer, and never to a smaller one or a multiple of that, even where the two lattices match, so it usually meets the face at many different sites. The work of adhesion is the work to part them, or twice the metal's surface energy if that is less. The contact angle follows from it by the Young–Dupré equation.", "method": "r²SCAN+rVV10 with PAW at 450 eV, in the DFT code. The learned potential PET-MAD searched for the face's reconstruction and the film's placing, and DFT relaxed the lowest that it found, with the ceramic's lower half held and the film's outer layers rigid. There is no dipole correction. Each material's crystal and surface energy, and an insulator's band edges, were calculated once beforehand, and aren't among this design's timed runs.", "check_against_measurements": {"summary": "The work of adhesion was compared with published wetting, mostly read at second hand (Harding 1970, Ogino 1973, Li 1992, Gladkikh 2015, and others). Nearly all is of liquid drops, whose works were divided by 0.78, the median ratio of the liquids' measured tensions to the calculated surface energies. On 46 pairs, changes were 0.73 J/m² off, against 0.84 for predicting none, but changes of substrate alone were no better than predicting none, and Fe, Co and Ni on silica came out about 1 J/m² too low. So the least change is supported only for a change of metal. A single contact angle, fitted to all pairs, does better, at 0.60. Pairs that reacted in the laboratory were left out, though some are allowed here, such as Ti on MgO. The angle was not scored, and the height and the barrier are unchecked. Three pairs that were found later, on Y₂O₃ and BaTiO₃, were missed by 0.4 to 0.6 J/m², and leave those figures nearly as they are. Only 16 of the listed crystals were compared, so the rest are unchecked, as are films of Sb, Bi and compounds.", "properties": {"work of adhesion": {"bar": "missed, with an error in a change of 0.73 J/m² where at most 0.45 was allowed, and 73% of signs right where 80% were needed", "least_change_taken_as_resolved": "0.8 J/m²"}}, "failed": {"a work of adhesion's change between two substrates": "an error in a change of 0.68 J/m², against a bar of 0.45 and 0.60 for predicting no change"}}, "warnings": ["A barrier below about 1 eV may be no barrier at all, since r²SCAN's Fermi level stops near its own conduction edge, which lies up to 0.8 eV below HSE06's."], "work_of_adhesion_J_per_m2": 0.69, "work_to_part_J_per_m2": 0.69, "work_to_part_before_sides_relax_J_per_m2": 0.72, "work_to_part_by_PET_MAD_J_per_m2": 0.37, "contact_angle_degrees": 116, "metal_surface_energy_J_per_m2": 1.24, "ceramic_surface_energy_mean_of_both_faces_J_per_m2": 0.88, "first_layer_above_highest_ceramic_atom_angstrom": 2.61, "first_layer_to_nearest_ceramic_atom": {"Ag–O": {"least_angstrom": 2.65, "mean_angstrom": 2.85}, "Ag–Ga": {"least_angstrom": 2.93, "mean_angstrom": 3.33}}, "in_the_top_angstrom_of_a_cell_of_the_bare_face": "2 O and 2 Ga", "area_angstrom2": 87.8, "film_principal_strains": [0.0125, 0.0053], "angle_as_laid_between_film_shortest_in_plane_bond_and_face_shortest_repeat_degrees": 29.8, "k_mesh": [4, 2, 1], "electron_barrier_with_HSE06_edges_eV": 0.49, "ceramic_HSE06_gap_on_its_mesh_eV": 4.26, "barrier_range_over_the_middle_atoms_eV": 0.54, "barrier_definition": "The bulk's HSE06 conduction edge, lined up on the electrostatic potential at the slab's middle atoms, less the slab's r²SCAN+rVV10 Fermi level. The range is the span of those atoms' line-ups. That span is between single sites of a thin, relaxed slab, and isn't the mean's error. In 173 test designs the innermost atoms alone moved the mean by at most about 0.25 eV.", "bulk_HSE06_and_r2SCAN_edges_seconds_on_16_CPUs": 66, "crystals": ["Ga₂O₃ is indexed in C2/m, with a = 12.210 Å, b = 3.032 Å, c = 5.794 Å, β = 103.8°, as DFT relaxed it."], "structure_relaxed_by_PET_MAD": {"cell_angstrom": [[0.0, 5.794, 0.0], [-15.161, 0.0, 0.0], [0.0, 0.0, 30.807]], "elements": ["O", "O", "O", "O", "O", "O", "O", "O", "O", "O", "Ga", "Ga", "Ga", "Ga", "Ga", "Ga", "Ga", "Ga", "Ga", "Ga", "O", "O", "O", "O", "O", "O", "O", "O", "O", "O", "Ga", "Ga", "Ga", "Ga", "Ga", "Ga", "Ga", "Ga", "Ga", "Ga", "O", "O", "O", "O", "O", "O", "O", "O", "O", "O", "O", "O", "O", "O", "O", "O", "O", "O", "O", "O", "Ga", "Ga", "Ga", "Ga", "Ga", "Ga", "Ga", "Ga", "Ga", "Ga", "O", "O", "O", "O", "O", "O", "O", "O", "O", "O", "Ga", "Ga", "Ga", "Ga", "Ga", "Ga", "Ga", "Ga", "Ga", "Ga", "O", "O", "O", "O", "O", "O", "O", "O", "O", "O", "Ag", "Ag", "Ag", "Ag", "Ag", "Ag", "Ag", "Ag", "Ag", "Ag", "Ag", "Ag", "Ag", "Ag", "Ag", "Ag", "Ag", "Ag", "Ag", "Ag", "Ag", "Ag", "Ag", "Ag", "Ag", "Ag", "Ag", "Ag", "Ag", "Ag", "Ag", "Ag", "Ag", "Ag", "Ag", "Ag", "Ag", "Ag", "Ag", "Ag", "Ag", "Ag", "Ag", "Ag", "Ag", "Ag", "Ag", "Ag"], "positions_angstrom": [[-12.13, 5.622, 5.5], [-9.098, 5.622, 5.5], [-6.066, 5.622, 5.5], [-3.034, 5.622, 5.5], [-0.001, 5.622, 5.5], [-12.127, 3.113, 5.521], [-9.095, 3.113, 5.521], [-6.063, 3.113, 5.521], [-3.031, 3.113, 5.521], [-15.16, 3.113, 5.521], [-10.614, 4.37, 5.765], [-7.582, 4.37, 5.765], [-4.549, 4.37, 5.765], [-1.517, 4.37, 5.765], [-13.646, 4.37, 5.765], [-12.128, 1.465, 6.404], [-9.096, 1.465, 6.404], [-6.063, 1.465, 6.404], [-3.031, 1.465, 6.404], [-15.16, 1.465, 6.404], [-10.612, 1.456, 7.475], [-7.58, 1.456, 7.475], [-4.548, 1.456, 7.475], [-1.515, 1.456, 7.475], [-13.644, 1.456, 7.475], [-10.612, 4.403, 7.658], [-7.58, 4.403, 7.658], [-4.548, 4.403, 7.658], [-1.515, 4.403, 7.658], [-13.644, 4.403, 7.658], [-12.128, 4.366, 8.669], [-9.096, 4.366, 8.669], [-6.064, 4.366, 8.669], [-3.032, 4.366, 8.669], [-15.16, 4.366, 8.669], [-10.613, 1.556, 9.451], [-7.581, 1.556, 9.451], [-4.548, 1.556, 9.451], [-1.516, 1.556, 9.451], [-13.645, 1.556, 9.451], [-12.129, 2.764, 9.529], [-9.097, 2.764, 9.529], [-6.064, 2.764, 9.529], [-3.032, 2.764, 9.529], [0.0, 2.764, 9.529], [-12.129, 0.158, 9.618], [-9.097, 0.158, 9.618], [-6.064, 0.158, 9.618], [-3.032, 0.158, 9.618], [0.0, 0.158, 9.618], [-10.611, 1.33, 11.485], [-7.582, 1.33, 11.484], [-4.548, 1.328, 11.477], [-1.516, 1.328, 11.476], [-13.644, 1.328, 11.479], [-10.611, 4.545, 11.572], [-7.582, 4.546, 11.57], [-4.549, 4.547, 11.561], [-1.516, 4.548, 11.554], [-13.643, 4.546, 11.565], [-12.127, 5.748, 11.624], [-9.098, 5.75, 11.627], [-6.067, 5.748, 11.622], [-3.033, 5.748, 11.618], [0.001, 5.748, 11.619], [-10.61, 2.93, 12.403], [-7.582, 2.931, 12.399], [-4.549, 2.93, 12.383], [-1.515, 2.933, 12.377], [-13.643, 2.93, 12.389], [-12.132, 2.892, 13.448], [-9.095, 2.907, 13.458], [-6.059, 2.894, 13.442], [-3.03, 2.902, 13.431], [-15.165, 2.902, 13.434], [-12.13, 0.044, 13.621], [-9.095, 0.057, 13.626], [-6.062, 0.045, 13.618], [-3.03, 0.049, 13.613], [-0.003, 0.049, 13.614], [-10.614, 0.036, 14.661], [-7.577, 0.038, 14.66], [-4.545, 0.021, 14.65], [-1.516, 0.039, 14.65], [-13.648, 0.021, 14.651], [-12.135, 2.919, 15.335], [-9.096, 2.928, 15.348], [-6.058, 2.921, 15.328], [-3.031, 2.919, 15.314], [-0.004, 2.92, 15.318], [-10.626, 4.202, 15.594], [-7.564, 4.206, 15.596], [-4.538, 4.181, 15.589], [-1.52, 4.21, 15.595], [-13.658, 4.181, 15.587], [-10.616, 1.658, 15.616], [-7.569, 1.661, 15.616], [-4.534, 1.636, 15.614], [-1.518, 1.666, 15.609], [-13.662, 1.636, 15.615], [-9.188, 3.594, 18.328], [-9.191, 6.492, 18.26], [-11.679, 5.014, 18.23], [-14.194, 3.624, 18.262], [-11.678, 7.914, 18.289], [-14.198, 6.523, 18.198], [-16.752, 4.984, 18.183], [-19.316, 3.632, 18.251], [-16.751, 7.884, 18.233], [-19.318, 6.529, 18.194], [-6.692, 5.008, 18.217], [-6.691, 7.904, 18.27], [-7.489, 3.58, 20.617], [-7.504, 6.465, 20.6], [-10.041, 5.042, 20.618], [-12.559, 3.58, 20.607], [-10.029, 7.924, 20.633], [-12.574, 6.465, 20.585], [-15.102, 5.05, 20.559], [-17.612, 3.573, 20.567], [-15.091, 7.936, 20.576], [-17.623, 6.462, 20.55], [-20.144, 5.052, 20.572], [-20.134, 7.936, 20.584], [-5.832, 3.58, 22.954], [-5.832, 6.477, 22.954], [-8.359, 5.028, 22.954], [-10.886, 3.58, 22.954], [-8.359, 7.925, 22.954], [-10.886, 6.477, 22.954], [-13.413, 5.028, 22.954], [-15.94, 3.58, 22.954], [-13.413, 7.925, 22.954], [-15.94, 6.477, 22.954], [-18.467, 5.028, 22.954], [-18.467, 7.925, 22.954], [-9.202, 3.58, 25.307], [-9.202, 6.477, 25.307], [-11.728, 5.028, 25.307], [-14.255, 3.58, 25.307], [-11.728, 7.925, 25.307], [-14.255, 6.477, 25.307], [-16.782, 5.028, 25.307], [-19.309, 3.58, 25.307], [-16.782, 7.925, 25.307], [-19.309, 6.477, 25.307], [-6.675, 5.028, 25.307], [-6.675, 7.925, 25.307]]}, "structure_relaxed_by_DFT": {"cell_angstrom": [[0.0, 5.794, 0.0], [-15.161, 0.0, 0.0], [0.0, 0.0, 30.807]], "elements": ["O", "O", "O", "O", "O", "O", "O", "O", "O", "O", "Ga", "Ga", "Ga", "Ga", "Ga", "Ga", "Ga", "Ga", "Ga", "Ga", "O", "O", "O", "O", "O", "O", "O", "O", "O", "O", "Ga", "Ga", "Ga", "Ga", "Ga", "Ga", "Ga", "Ga", "Ga", "Ga", "O", "O", "O", "O", "O", "O", "O", "O", "O", "O", "O", "O", "O", "O", "O", "O", "O", "O", "O", "O", "Ga", "Ga", "Ga", "Ga", "Ga", "Ga", "Ga", "Ga", "Ga", "Ga", "O", "O", "O", "O", "O", "O", "O", "O", "O", "O", "Ga", "Ga", "Ga", "Ga", "Ga", "Ga", "Ga", "Ga", "Ga", "Ga", "O", "O", "O", "O", "O", "O", "O", "O", "O", "O", "Ag", "Ag", "Ag", "Ag", "Ag", "Ag", "Ag", "Ag", "Ag", "Ag", "Ag", "Ag", "Ag", "Ag", "Ag", "Ag", "Ag", "Ag", "Ag", "Ag", "Ag", "Ag", "Ag", "Ag", "Ag", "Ag", "Ag", "Ag", "Ag", "Ag", "Ag", "Ag", "Ag", "Ag", "Ag", "Ag", "Ag", "Ag", "Ag", "Ag", "Ag", "Ag", "Ag", "Ag", "Ag", "Ag", "Ag", "Ag"], "positions_angstrom": [[-12.13, 5.622, 5.5], [-9.098, 5.622, 5.5], [-6.066, 5.622, 5.5], [-3.034, 5.622, 5.5], [-0.001, 5.622, 5.5], [-12.127, 3.113, 5.521], [-9.095, 3.113, 5.521], [-6.063, 3.113, 5.521], [-3.031, 3.113, 5.521], [-15.16, 3.113, 5.521], [-10.614, 4.37, 5.765], [-7.582, 4.37, 5.765], [-4.549, 4.37, 5.765], [-1.517, 4.37, 5.765], [-13.646, 4.37, 5.765], [-12.128, 1.465, 6.404], [-9.096, 1.465, 6.404], [-6.063, 1.465, 6.404], [-3.031, 1.465, 6.404], [-15.16, 1.465, 6.404], [-10.612, 1.456, 7.475], [-7.58, 1.456, 7.475], [-4.548, 1.456, 7.475], [-1.515, 1.456, 7.475], [-13.644, 1.456, 7.475], [-10.612, 4.403, 7.658], [-7.58, 4.403, 7.658], [-4.548, 4.403, 7.658], [-1.515, 4.403, 7.658], [-13.644, 4.403, 7.658], [-12.128, 4.366, 8.669], [-9.096, 4.366, 8.669], [-6.064, 4.366, 8.669], [-3.032, 4.366, 8.669], [-15.16, 4.366, 8.669], [-10.613, 1.556, 9.451], [-7.581, 1.556, 9.451], [-4.548, 1.556, 9.451], [-1.516, 1.556, 9.451], [-13.645, 1.556, 9.451], [-12.129, 2.764, 9.529], [-9.097, 2.764, 9.529], [-6.064, 2.764, 9.529], [-3.032, 2.764, 9.529], [0.0, 2.764, 9.529], [-12.129, 0.158, 9.618], [-9.097, 0.158, 9.618], [-6.064, 0.158, 9.618], [-3.032, 0.158, 9.618], [0.0, 0.158, 9.618], [-10.613, 1.334, 11.456], [-7.582, 1.334, 11.455], [-4.549, 1.332, 11.45], [-1.517, 1.331, 11.45], [-13.646, 1.332, 11.452], [-10.613, 4.534, 11.533], [-7.582, 4.535, 11.531], [-4.55, 4.537, 11.524], [-1.517, 4.538, 11.52], [-13.646, 4.536, 11.527], [-12.128, 5.741, 11.632], [-9.098, 5.741, 11.634], [-6.067, 5.741, 11.631], [-3.034, 5.741, 11.628], [0.0, 5.741, 11.629], [-10.613, 2.93, 12.41], [-7.584, 2.931, 12.405], [-4.551, 2.931, 12.391], [-1.517, 2.932, 12.387], [-13.645, 2.931, 12.397], [-12.134, 2.897, 13.433], [-9.097, 2.906, 13.442], [-6.062, 2.899, 13.428], [-3.032, 2.902, 13.419], [-15.167, 2.903, 13.422], [-12.133, 0.046, 13.578], [-9.097, 0.052, 13.581], [-6.063, 0.047, 13.576], [-3.032, 0.048, 13.574], [-0.004, 0.048, 13.574], [-10.616, 0.036, 14.634], [-7.58, 0.039, 14.633], [-4.548, 0.028, 14.627], [-1.518, 0.039, 14.628], [-13.649, 0.028, 14.629], [-12.134, 2.921, 15.343], [-9.098, 2.931, 15.356], [-6.062, 2.923, 15.335], [-3.033, 2.924, 15.322], [-0.004, 2.925, 15.327], [-10.627, 4.204, 15.538], [-7.565, 4.208, 15.542], [-4.543, 4.187, 15.528], [-1.522, 4.21, 15.544], [-13.655, 4.188, 15.529], [-10.615, 1.655, 15.558], [-7.575, 1.659, 15.556], [-4.537, 1.641, 15.563], [-1.521, 1.665, 15.55], [-13.663, 1.642, 15.561], [-9.218, 3.588, 18.21], [-9.222, 6.493, 18.185], [-11.725, 5.011, 18.171], [-14.248, 3.607, 18.181], [-11.726, 7.917, 18.194], [-14.247, 6.507, 18.152], [-16.789, 5.0, 18.139], [-19.333, 3.612, 18.174], [-16.787, 7.9, 18.166], [-19.339, 6.511, 18.145], [-6.711, 5.007, 18.16], [-6.706, 7.91, 18.185], [-7.515, 3.578, 20.506], [-7.52, 6.469, 20.493], [-10.05, 5.038, 20.504], [-12.576, 3.579, 20.501], [-10.047, 7.927, 20.514], [-12.58, 6.469, 20.488], [-15.11, 5.045, 20.476], [-17.63, 3.575, 20.478], [-15.106, 7.934, 20.484], [-17.635, 6.466, 20.468], [-20.159, 5.045, 20.478], [-20.155, 7.935, 20.488], [-5.807, 3.582, 22.822], [-5.807, 6.479, 22.822], [-8.334, 5.03, 22.822], [-10.861, 3.582, 22.822], [-8.334, 7.927, 22.822], [-10.861, 6.479, 22.822], [-13.388, 5.03, 22.822], [-15.915, 3.582, 22.822], [-13.388, 7.927, 22.822], [-15.915, 6.479, 22.822], [-18.442, 5.03, 22.822], [-18.442, 7.927, 22.822], [-9.176, 3.581, 25.175], [-9.176, 6.478, 25.175], [-11.703, 5.03, 25.175], [-14.23, 3.581, 25.175], [-11.703, 7.927, 25.175], [-14.23, 6.478, 25.175], [-16.757, 5.03, 25.175], [-19.284, 3.581, 25.175], [-16.757, 7.927, 25.175], [-19.284, 6.478, 25.175], [-6.649, 5.03, 25.175], [-6.649, 7.927, 25.175]]}, "run_times": ["search of a film's placings with PET-MAD (148 atoms): 42 s on 16 vCPUs (Intel Xeon).", "r²SCAN+rVV10 relaxation of a slab, 5 runs (48 to 148 atoms): 50 to 665 s each on 16 vCPUs (AMD EPYC, Intel Xeon).", "r²SCAN+rVV10 levels of a slab (148 atoms): 139 s on 16 vCPUs (Intel Xeon)."]}